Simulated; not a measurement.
{"formula": "La4SbPSe2", "space_group": "P2/m", "property": "plasma frequency and Fermi velocity", "method": {"name": "r²SCAN+rVV10", "program": "The DFT code and BoltzTraP2 26.3.1", "known_error": "In our tests on 28 metals, its plasma frequencies missed the measured ones by 13% in the median and were mostly too high, most of all in the magnets Fe and FeSn, at 1.7 and 2.6 times the measured."}, "notes": ["BoltzTraP2 interpolated the bands from 1744 irreducible k-points. The sums over the Fermi surface are at 300 K, without spin–orbit coupling. The plasma frequency is Drude's, unscreened. All electrons are taken to have one mean free path λ, which isn't calculated. Correlations that make electrons heavier are left out."], "values": {"plasma_frequency_eV": 3.57, "rms_fermi_velocity_1e5_m_per_s": 5.9, "resistivity_times_mean_free_path_1e-16_ohm_m2": 23.8, "lowest_plasma_frequency_eV": 3.49, "highest_plasma_frequency_eV": 3.74, "resistivity_times_mean_free_path_along_best_axis_1e-16_ohm_m2": 22.1, "resistivity_times_mean_free_path_along_worst_axis_1e-16_ohm_m2": 25.1}, "structure": {"cell": {"a": 7.557, "b": 4.374, "c": 7.617, "beta": 109.42}, "sites": [["La", "2m", 0.2416, 0, 0.7351], ["La", "2n", 0.2509, 0.5, 0.2633], ["Sb", "1a", 0, 0, 0], ["P", "1f", 0, 0.5, 0.5], ["Se", "1e", 0.5, 0.5, 0], ["Se", "1g", 0.5, 0, 0.5]], "relaxed_in": "r²SCAN+rVV10", "starting_structure": "a calculated one from the Alexandria database"}, "ground_state": {"method": "r²SCAN+rVV10", "program": "dft", "energy_above_hull_meV_per_atom": 32, "magnetic_order": "none"}, "notes_on_the_results": {"notes": ["The plasma frequency is 3.74 eV at 9° from a and 3.49 across that direction, with a root mean square of 3.57. On their own k-mesh, these sums have 0.42 states per eV and atom at the Fermi level.", "The resistivity times λ is 22.1 × 10⁻¹⁶ Ω m² at 5° from the normal to the bc plane, 24.4 at 5° from c and 25.1 along b, with a harmonic mean of 23.8."]}, "run_times": {"this_property": ["r²SCAN+rVV10 single point with band energies, 7 runs (8 atoms, 200 k-points): from 12 s (bands at 100 k-points) to 50 s (bands at 1,744 k-points) on 16 vCPUs (AMD EPYC), summing to 2.6 min.", "BoltzTraP2, band interpolation and Boltzmann transport, 4 runs (8 atoms, 4 bands): from 3 s (100 irreducible k-points) to 13 s (1,744 irreducible k-points) on 4 vCPUs (AMD EPYC), summing to 24 s.", "Together these used 43 vCPU-minutes."]}}